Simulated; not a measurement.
{"fragment": "CH3CH2CHC", "formula": "C4H6", "face": "η₂-CuAl(001)", "about": "Part of a network of reactions for the thermal atomic layer deposition of CuAl on itself. The slab was cut from the crystal at rev-vdW-DF2's lattice (a = 12.064, b = 4.085, c = 6.914 Å), and is 11.3 Å thick, with its lowest 70% of atoms held and Al and Cu outermost. That cell is monoclinic, with β = 124.9°. In rev-vdW-DF2 it had the lowest surface energy of 43 endings of 6 low-index faces that aren't polar, each in its smallest cell, at chemical potentials midway between those of the film's equilibria with its two neighbouring solids. In rev-vdW-DF2's tests of this slab with Cl, CO and an adatom, a finer k-mesh than the energies' moved an energy of adsorption by up to 0.02 eV (1.6%), a wider cell (where the site was the same) by 0.01 eV (1.1%), and more held layers by 0.05 eV (3.6%), where the percentages are of those energies' mean size. The film is taken to be this form of the crystal, though it may grow in another, or be amorphous.", "method": "Plane-wave PAW DFT. rev-vdW-DF2 made the structures and vibrations, from starts that learned potentials proposed, and r²SCAN+rVV10, optB88-vdW and RPBE are single points on those structures. optB88-vdW is close kin to rev-vdW-DF2, so their agreement shows little, and RPBE has no dispersion, so it binds large fragments too weakly. A star marks what is adsorbed. Each fragment is alone in its cell on a clean face, where a film that grows is crowded and rough. Energies are electronic, with no zero-point energy unless they say so. The slab is Al60Cu55, with its lowest 80 atoms held, in a cell of 1.23 nm² by 30 Å, with a dipole correction. Its k-mesh is 2×2 shifted for structures and 3×3 shifted for energies, which are extrapolated from a Gaussian smearing of 0.2 eV. Each energy had a search for lower electronic states. rev-vdW-DF2's also tested for a magnet, and the other methods have spin only where it found one. Free molecules and solids were relaxed in rev-vdW-DF2 too, in cells and meshes of their own, and each method has one cutoff for them and the slab. Atoms count as bonded within 1.22 times the sum of their covalent radii plus 0.1 Å, and hollows of different stacking aren't told apart. Wavenumbers are with the slab held still, so by the reduced mass the stretch of a bond to one of its atoms is too low, by up to about half where that atom is much the lighter.", "search": "The learned potential PET-MAD relaxed 112 starts, which were made by docking it at random sites. It then tried 64 changes to the lowest. Another learned potential relaxed 144 more starts. DFT relaxed 5 of the proposed structures.", "known_errors": ["Against 9 binding energies of H, O and small molecules on Ru, Rh and Ir, derived from measurements, the mean absolute error was 0.33 eV (29% of the mean size) in rev-vdW-DF2, 0.49 (43%) in r²SCAN+rVV10, 0.33 (29%) in optB88-vdW and 0.29 (25%) in RPBE. In rev-vdW-DF2, all of them were too strong. RPBE's error is mostly that of NH₃ and two alkanes, which it binds too weakly or not at all. In rev-vdW-DF2, 7 differences between them of over 0.2 eV (0.61 on average) were 25% off, and 100% had the right sign. So rev-vdW-DF2 missed our pass mark (0.2 eV and 25%, with differences under 50% off and 85% right in sign). Trends between faces are barely tested. No measured case had a halogen, a precursor or a large ligand, or was on Mo or a compound.", "A random 75 early fragments were searched again, about three times as hard and from another seed. In rev-vdW-DF2 that found a state over 0.1 eV lower (3% of a mean formation energy) in 6 of them, by at most 0.8 eV. The larger ones among them had had about 50 to 65 starts on PET-MAD, where later ones have 112."], "formation_energy_eV": {"reaction": "4 CH4(g) → CH3CH2CHC* + 5 H2(g)", "rev-vdW-DF2": 3.97, "r²SCAN+rVV10": 4.38, "optB88-vdW": 3.86, "RPBE": 5.1, "range": "1.24 eV, 29% of their mean size (0.52 eV without RPBE)", "signs": "agree"}, "in_rev-vdW-DF2": {"bonded": "C to 2 Al and 1 Cu; C to 1 Cu", "bonds_to_the_slab_Å": {"C1–Al(s)": [1.98, 1.98], "C1–Cu(s)": [2.09], "C2–Cu(s)": [2.35]}, "own_bonds_Å": {"C1–C2": 1.39, "C2–C4": 1.5, "C4–C7": 1.53}, "bader_charge_e": -1.48, "bader_charges_e": {"C1": -1.44, "C2": -0.07, "C4": 0.05, "C7": 0.03}, "work_function_eV": {"clean": 4.09, "with_it": 3.79}, "d_band_centre_of_the_bonded_atoms_when_clean_eV": -3.45, "largest_move_of_a_slab_atom_Å": 0.27, "wavenumbers_cm-1": "59 66 103 163 208 220 344 392 459 603 729 797 868 1008 1039 1093 1226 1249 1287 1357 1396 1412 1435 1442 2872 2898 2927 2944 2988 3013", "poses_and_their_eV_above_it_on_the_structures_mesh": [["C to 2 Al and 1 Cu; C to 1 Cu", 0.0], ["C to 2 Al and 1 Cu; C to 1 Cu", 0.02], ["C to 2 Al and 1 Cu", 0.06], ["C to 2 Al and 2 Cu; C to 1 Al", 0.19]], "structure_Å": "C1 0.00 0.00 1.08; C2 0.71 -0.48 2.17; H3 1.48 0.15 2.65; C4 0.35 -1.70 2.97; H5 -0.32 -1.39 3.79; H6 -0.25 -2.39 2.33; C7 1.55 -2.44 3.56; H8 2.16 -1.77 4.19; H9 1.23 -3.29 4.18; H10 2.21 -2.83 2.77; Al(s) -1.10 -1.18 -0.08; Cu(s) 1.56 -0.90 0.02; Al(s) 0.54 1.57 0.00"}, "run_times": ["a search for a fragment's poses with the learned potential PET-MAD (125 atoms): 672 s on 16 vCPUs (Intel Xeon).", "relaxations with a learned potential, and not DFT (125 atoms): 34 s on one shared H100.", "rev-vdW-DF2 relaxation of a slab, 6 runs (115 to 125 atoms): 109 to 1,201 s each on 16 vCPUs (AMD EPYC, Intel Xeon).", "rev-vdW-DF2 single point on a slab, with a search for lower electronic states, 4 runs (115 to 125 atoms): 36 to 933 s each on 16 vCPUs (AMD EPYC, Intel Xeon).", "r²SCAN+rVV10 single point on a slab, with a search for lower electronic states, 2 runs (115 to 125 atoms): 228 to 253 s each on 16 vCPUs (AMD EPYC).", "optB88-vdW single point on a slab, with a search for lower electronic states, 2 runs (115 to 125 atoms): 135 to 136 s each on 16 vCPUs (Intel Xeon).", "RPBE single point on a slab, with a search for lower electronic states, 2 runs (115 to 125 atoms): 59 to 85 s each on 16 vCPUs (AMD EPYC).", "rev-vdW-DF2 force constants of an adsorbate by finite differences in the DFT code, 2 runs (125 atoms): 611 to 861 s each on 16 vCPUs (AMD EPYC)."]}